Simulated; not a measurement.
{"material": "amorphous Hf₀.₆Be₀.₄O₁.₆ on GaN", "family": "amorphous insulators on GaN and silicon carbide", "design": {"channel": "GaN", "host": "Hf", "guest": "Be", "share": 0.4, "nitrogen": 0}, "what": "band alignment of amorphous Hf₀.₆Be₀.₄O₁.₆ on GaN(0001)", "method": "The line-up is the mean of 10 stacks in r²SCAN, and the insulator's edges are the median of 6 vibrating cells in dielectric-dependent PBE0. All were quenched with the learned potential PET-MAD. The channel's edges are HSE06's, with spin–orbit coupling. The code is our DFT code, but for the channel's lattice and spin–orbit shift and the permittivity, which are VASP's. The interfaces are abrupt, with no interlayer. A stack has a gap if r²SCAN gives it over 0.3 eV at its one k-point. The others are averaged in, and the barriers are unsound if they are the majority. The optical permittivity is from r²SCAN in VASP.", "check_against_measurements": {"summary": "Barriers for holes were compared with 18 photoemission values from three groups, mostly of simple oxides on GaN. A change of insulator within one group's values was 0.63 eV off, against 1.03 eV for predicting no change, but among the metal oxides alone it was hardly better than predicting no change. Barriers for electrons failed the same check (1.6 eV off, no better than no change), and oxynitrides, the interface's own dipole and the other properties are unchecked.", "properties": {"barrier for holes": {"bar": "missed, with an error in a change of 0.63 eV, where 0.5 was allowed and predicting no change gives 1.03", "least_change_taken_as_resolved": "0.65 eV"}}, "failed": {"barrier for electrons": "an error in a change of 1.63 eV, against a bar of 0.50 and 1.60 for predicting no change"}}, "known_limit": "Against 12 measured cases on GaN and SiC, ten of this method's conduction edges were within about 0.8 eV, as often high as low. MgO's was about 3 eV too low, and that of an oxide of Al and Ti 1.5 eV too high. So a change in the barrier for electrons between insulators was no better than predicting none.", "caveats": ["By our own rule, a cell is partly crystallised if its cations' strongest Bragg peak is over half a perfect crystal's. Glassy ones have 0.15 to 0.4 of it, and some lie between.", "The hybrid's gaps of these glasses can miss those of real films by about 2 eV either way. Silica's is 9.9 eV against a measured 8.9 (Afanas'ev and Stesmans, 2000), and MgO's barriers on GaN are 2.3 eV for holes and 0.1 for electrons, against a measured 1.2 and 2.8 (Supardan and colleagues, 2019)."], "against_photoemission": "This very pair wasn't compared. In the check's HfO₂ on GaN, the barrier for holes is 0.31 eV above the median of 2 series of measurements (whose values span 1.3 eV). This design may miss by another amount.", "percent_of_stacks_with_a_gap": 100.0, "channel_gap_ev": 3.154, "values": {"electron_barrier_ev": 1.956, "hole_barrier_ev": 1.212, "insulator_gap_ev": 6.321, "density_g_cm3": 7.482, "optical_permittivity": 3.76}, "standard_errors_of_sampling": {"electron_barrier_ev": 0.128, "hole_barrier_ev": 0.092, "insulator_gap_ev": 0.092, "density_g_cm3": 0.043, "optical_permittivity": 0.032}, "partly_crystallised_but_counted_with_the_rest": {"stacks": "0 of 10", "cells_of_the_glass": "0 of 6"}, "definitions": "The barrier for holes is the channel's valence edge less the insulator's, and that for electrons is the insulator's conduction edge less the channel's. By our own rule, the glass's valence edge passes over one filled level for every 20 anions, which in oxides usually puts it 0.2 to 0.7 eV under the highest, and with nitrogen can put it further. Its conduction edge passes over up to as many empty levels that are spread over fewer than ten atoms.", "run_times": ["r²SCAN and HSE06 on the channel's crystal in our DFT code (4 atoms): 11 s on 16 vCPUs (Intel Xeon).", "melt, quench and vibrations of the glass with PET-MAD, 6 runs (112 atoms): 1,056 to 1,323 s each on 4 vCPUs (Intel Xeon).", "r²SCAN relaxation of the glass in our DFT code, 6 runs (112 atoms): 329 to 565 s each on 16 vCPUs (Intel Xeon).", "levels of the glass in our DFT code, once with HSE06 and twice with dielectric-dependent PBE0, 6 runs (112 atoms): 555 to 1,049 s each on 16 vCPUs (Intel Xeon).", "melt and quench of the insulator on the channel with PET-MAD, 10 runs (294 atoms): 587 to 2,249 s each on 16 vCPUs (AMD EPYC, Intel Xeon).", "r²SCAN relaxation of the stack in our DFT code, 10 runs (384 atoms): 339 to 1,021 s each on 16 vCPUs (Intel Xeon)."]}